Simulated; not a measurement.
{"formula": "NaNpVCl6", "space_group": "P-31c", "property": "Mössbauer parameters", "of": {"nucleus": "237Np"}, "method": {"name": "r²SCAN", "program": "dft", "known_error": "In our tests its isomer shifts missed 6 measured ones by 6 mm/s on average, of a range of 92."}, "notes": ["The parameters are for atoms at rest. They are calculated with harder PAW data than usual. Velocities are for the γ ray of 59.54 keV. They are calculated without the U, on the structure and in the magnetic order that r²SCAN+U gave. The coupling is eQVzz, for the ground level's tabulated quadrupole moment Q of +3886 mb (Stone, IAEA, INDC(NDS)-0833, 2021).", "The isomer shift is against NpAl₂, from the density at the nucleus by a straight line that is fitted to the measured shifts of 6 sites. So few sites, of which only one is in a metal, make the known error itself unsure. The one of Np(VI) was missed by 16 mm/s when it was left out of the fit. We haven't compared this nucleus's calculated couplings with measured ones.", "Spin–orbit coupling is left out, which can move the gradients at and beside Np. In our tests it moved some heavy elements' by next to nothing, and Bi's in Bi₂Se₃ by over half.", "The gradients are those of the magnetic state, whose order, uneven filling of the orbitals or slight distortion can give a site a gradient or an asymmetry that the structure's symmetry forbids.", "The remaining notes are on the crystal's structure and ground state.", "The ground state's moments on neptunium are the spins alone, without the orbital moments that spin–orbit coupling brings. The real moments on neptunium, and their order, may be quite different, or they may vanish.", "In our tests on five chlorides and bromides, the gap in r²SCAN with a U was up to 1.5 eV too narrow.", "r²SCAN+U can choose the wrong magnetic order, or give one to a crystal that really has none."], "caution": "The crystal's structure or ground state is in some doubt; see the notes after the results.", "values": {"sites": {"Np": {"isomer_shift_mm_per_s": 30, "quadrupole_coupling_mm_per_s": null}}}, "structure": {"cell": {"a": 6.692, "c": 12.358}, "sites": [["Na", "2b", 0, 0, 0], ["Np", "2c", "1/3", "2/3", 0.25], ["V", "2d", "2/3", "1/3", 0.25], ["Cl", "12i", 0.0284, 0.3643, 0.6298]], "relaxed_in": "r²SCAN+U (U = 1 eV on Np and 1 eV on V)", "starting_structure": "a calculated one from the Alexandria database"}, "ground_state": {"method": "r²SCAN+U", "program": "dft", "energy_above_hull_meV_per_atom": 50, "magnetic_order": "ferromagnetic", "kind_of_order_is_decided_in_this_method": false}, "notes_on_the_results": {"notes": ["At Np the calculation gives a quadrupole coupling eQVzz of +12.54 mm/s, from Vzz = +6.41 along c and η = 0, with Vzz in 10²¹ V/m².", "No quadrupole coupling is given as a value, since the f shell may be partly filled, and this calculation can't be relied on for which of its orbitals are filled.", "No hyperfine field is given, since at Np it usually comes mostly from the 5f electrons' orbital moment, which needs spin–orbit coupling.", "The remaining notes are on the crystal's structure and ground state.", "The magnetic order is undecided, since the lowest states are too close to rank with confidence.", "The electrons with a U may settle in several states, and this is the lowest that a search found in this cell."]}, "run_times": {"this_property": ["r²SCAN single point (18 atoms, 32 k-points, spin-polarised): 1.8 min on 4 vCPUs (Intel Xeon).", "r²SCAN single point (18 atoms, 108 k-points, spin-polarised): 42 s on 16 vCPUs (Intel Xeon).", "r²SCAN single point with electric field gradients (18 atoms, 108 k-points, spin-polarised, 800 eV cutoff): 80 s on 16 vCPUs (Intel Xeon).", "Together these used 40 vCPU-minutes."]}}